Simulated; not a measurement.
{"step": "Ni(tmeda)(CH3)Cl* + H* → Ni(tmeda)Cl* + CH4*", "abbreviations": {"tmeda": "tetramethylethylenediamine, C6H16N2"}, "face": "Ni₂Al₃(10-11)", "about": "Part of a network of reactions for the thermal atomic layer deposition of Ni2Al3 on itself. The slab was cut from the crystal at rev-vdW-DF2's lattice (a = 4.023, c = 4.895 Å), and is 8.5 Å thick, with its lowest 56% of atoms held and Al outermost. In rev-vdW-DF2 it had the lowest surface energy of 27 endings of 9 low-index faces that aren't polar, each in its smallest cell, at chemical potentials midway between those of the film's equilibria with its two neighbouring solids. In rev-vdW-DF2's tests of this slab with Cl, CO and an adatom, a finer k-mesh than the energies' moved an energy of adsorption by up to 0.01 eV (0.9%), a wider cell (where the site was the same) by 0.01 eV (0.9%), and more held layers by 0.04 eV (2.9%), where the percentages are of those energies' mean size.", "method": "Plane-wave PAW DFT in our DFT code. rev-vdW-DF2 made the structures and vibrations, from starts that learned potentials proposed, and r²SCAN+rVV10, optB88-vdW and RPBE are single points on those structures. optB88-vdW is close kin to rev-vdW-DF2, so their agreement shows little, and RPBE has no dispersion, so it binds large fragments too weakly. A star marks what is adsorbed. Each fragment is alone in its cell on a clean face, where a film that grows is crowded and rough. Energies are electronic, with no zero-point energy unless they say so. The slab is Al96Ni48, with its lowest 80 atoms held, in a cell of 1.93 nm² by 27.5 Å, with a dipole correction. Its k-mesh is 2×2 shifted for structures and 3×3 for energies, which are extrapolated from a Gaussian smearing of 0.2 eV. Each energy had a search for lower electronic states. rev-vdW-DF2's also tested for a magnet, and the other methods have spin only where it found one. Wavenumbers are with the slab held still, so by the reduced mass the stretch of a bond to one of its atoms is too low, by up to about half where that atom is much the lighter. Reactants and products are each at their lowest found, and apart, from runs that aren't among those timed here. Atoms count as bonded within 1.22 times the sum of their covalent radii plus 0.1 Å, and hollows of different stacking aren't told apart.", "search": "The learned potential PET-MAD began 36 scans and 80 guesses with the bonds half made, and refined the lowest. Another learned potential climbed from 32 copies of the lowest tops. A second search began from a low pose of Ni(tmeda)(CH3)Cl* that DFT had relaxed. DFT tried 1 of the lowest paths, and a lower one may exist. Moves between sites and conformers are taken to be faster than the step. One calculator jumped between all these structures, which is the likely cause of any warning on its trajectory's energy.", "known_errors": ["Against 15 barriers of small molecules on Ru, Rh, Ir and NiAl, derived from measurements (three are those of functionals that match molecular beams, one of them RPBE), the mean absolute error was 0.41 eV (46% of the mean size) in rev-vdW-DF2, 0.50 (55%) in r²SCAN+rVV10, 0.35 (39%) in optB88-vdW and 0.16 (18%) in RPBE. On average rev-vdW-DF2 put the 7 from the gas 0.56 eV (77%) too low, the 5 splittings on the surface 0.29 eV (31%) too low and the 3 recombinations 0.28 eV (22%) too high. In rev-vdW-DF2, 29 differences between them of over 0.2 eV (0.87 on average) were 58% off, and 86% had the right sign. So rev-vdW-DF2 missed our pass mark (0.2 eV and 25%, with differences under 50% off and 85% right in sign). RPBE met it. Trends between faces are barely tested. No measured case had a halogen, a precursor or a large ligand, or was on Mo or a silicide.", "In all 26 whole reactions that were checked against tabulated enthalpies (of metal halides, carbonyls and RuO₄), all four methods put the way from the gaseous precursor to the film too far uphill, by a mean 1.6 to 1.9 eV a molecule (47% to 57% of the mean size). Their spread doesn't show this error, and how it's shared among the steps is unknown.", "A random 162 steps were searched again on PET-MAD alone, about three times as hard and from another seed. In rev-vdW-DF2 its top was over 0.1 eV lower (about 14% of a typical barrier) in 24, and that much higher in 11. Only 10 of the lower ones were converged saddles that lead to the products, and those were at most 0.5 eV lower.", "As a test of the program alone, VASP made r²SCAN+rVV10 single points on the same structures for 1099 steps of smaller fragments without spin. Its barriers differed from our DFT code's by a mean 0.004 eV (0.6% of their mean size), and by at most 0.03."], "outcome": "On the lowest proposed path DFT couldn't converge this step's saddle, so the barrier is only an estimate, which may be too high or too low. The top is no stationary point: DFT relaxed it with its reacting coordinates held where PET-MAD's path was highest, and with springs on any other bond within the adsorbate that was about to part. ", "reaction_energy_eV": {"rev-vdW-DF2": -0.35, "r²SCAN+rVV10": -0.31, "optB88-vdW": -0.3, "RPBE": -0.75, "range": "0.45 eV, 105% of their mean size (0.05 eV without RPBE)", "signs": "agree"}, "in_rev-vdW-DF2": {"apart": {"Ni(tmeda)(CH3)Cl*": "Ni to 4 Al; C to 1 Al; N to 1 Al; Cl to 1 Al", "H*": "H to 1 Al", "Ni(tmeda)Cl*": "Ni to 4 Al; N to 1 Al; Cl to 1 Al", "CH4*": "no bond to the slab"}, "at_the_top": {"bonds_to_the_slab_Å": {"Ni1–Al(s)": [2.37, 2.4, 2.45, 2.55], "C2–Al(s)": [2.21, 2.24], "H3–Al(s)": [1.98], "Cl30–Al(s)": [2.33], "H31–Ni(s)": [1.6], "H31–Al(s)": [1.89, 2.01]}, "own_bonds_Å": {"C6–N10": 1.46, "N10–C11": 1.46, "N10–C15": 1.46, "C15–C18": 1.52, "Ni1–N21": 2.17, "C18–N21": 1.5, "N21–C22": 1.48, "N21–C26": 1.48, "Ni1–Cl30": 2.44}, "bader_charge_e": -3.18, "bader_charges_e": {"Ni1": -1.22, "C2": -0.74, "C6": 0.33, "N10": -0.96, "C11": 0.32, "C15": 0.35, "C18": 0.28, "N21": -0.92, "C22": 0.3, "C26": 0.3, "Cl30": -0.77}, "work_function_eV": {"clean": 3.88, "with_it": 3.33}, "d_band_centre_of_the_bonded_atoms_when_clean_eV": -2.23, "largest_move_of_a_slab_atom_Å": 0.27, "wavenumbers_cm-1": "133i 23 47 52 60 70 85 100 110 121 140 141 146 180 197 215 239 243 247 259 278 311 327 338 356 361 418 426 447 469 484 573 608 657 754 781 785 903 929 984 1009 1023 1030 1072 1074 1089 1120 1137 1157 1195 1215 1245 1253 1285 1298 1299 1360 1372 1380 1386 1394 1407 1415 1420 1423 1427 1429 1435 1439 1445 1447 1451 1459 1504 2652 2779 2809 2820 2852 2875 2880 2888 2922 2947 2975 2980 2991 2993 2997 3011 3017 3025 3049"}}, "notes": ["Whatever has over nine atoms other than H is in a wider cell than the rest. Each energy is taken against its own cell's clean slab.", "Past the top further bonds part, to give Ni(tmeda)* + CH4* + Cl*, so the path doesn't end at the equation's products, and any backward rate follows only from detailed balance."], "run_times": ["a search for a fragment's poses with the learned potential PET-MAD (174 atoms): 2,091 s on 16 vCPUs (Intel Xeon).", "a search for a step's saddles with the learned potential PET-MAD, 2 runs (175 atoms): 5,708 to 11,472 s each on 16 vCPUs (Intel Xeon).", "rev-vdW-DF2 search for a saddle and its ends in our DFT code, with the learned potential PET-MAD choosing the steps, 2 runs (175 atoms): 10,610 to 16,197 s each on 16 vCPUs (AMD EPYC, Intel Xeon).", "rev-vdW-DF2 relaxation of a slab in our DFT code (144 atoms): 128 s on 16 vCPUs (Intel Xeon).", "rev-vdW-DF2 single point on a slab in our DFT code, with a search for lower electronic states, 2 runs (144 atoms): 99 to 707 s each on 16 vCPUs (AMD EPYC, Intel Xeon).", "r²SCAN+rVV10 single point on a slab in our DFT code, with a search for lower electronic states, 2 runs (144 to 175 atoms): 380 to 1,030 s each on 16 vCPUs (Intel Xeon).", "optB88-vdW single point on a slab in our DFT code, with a search for lower electronic states, 2 runs (144 to 175 atoms): 102 to 455 s each on 16 vCPUs (AMD EPYC, Intel Xeon).", "RPBE single point on a slab in our DFT code, with a search for lower electronic states, 2 runs (144 to 175 atoms): 76 to 235 s each on 16 vCPUs (AMD EPYC, Intel Xeon).", "searches for saddles and their ends with a learned potential, and not DFT (175 atoms): 16 s on one shared H100.", "a run of our DFT code that needed more memory (175 atoms): 635 s on 16 vCPUs (Intel Xeon).", "rev-vdW-DF2 single point on a slab in our DFT code, with a search for lower electronic states (175 atoms): 273 s on 32 vCPUs (AMD EPYC).", "rev-vdW-DF2 force constants of an adsorbate by finite differences in our DFT code, 6 runs (175 atoms): 1,041 to 2,653 s each on 16 vCPUs (AMD EPYC, Intel Xeon)."]}